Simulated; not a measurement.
{"formula": "Sc2MgGa2", "space_group": "P4/mbm", "property": "plasma frequency and Fermi velocity", "method": {"name": "r²SCAN", "program": "The DFT code and BoltzTraP2 26.3.1", "known_error": "In our tests on 28 metals, its plasma frequencies missed the measured ones by 13% in the median and were mostly too high, most of all in the magnets Fe and FeSn, at 1.7 and 2.6 times the measured."}, "notes": ["BoltzTraP2 interpolated the bands from 672 irreducible k-points. The sums over the Fermi surface are at 300 K, without spin–orbit coupling. The plasma frequency is Drude's, unscreened. All electrons are taken to have one mean free path λ, which isn't calculated. Correlations that make electrons heavier are left out."], "values": {"plasma_frequency_eV": 3.46, "rms_fermi_velocity_1e5_m_per_s": 3.8, "resistivity_times_mean_free_path_1e-16_ohm_m2": 16.1, "lowest_plasma_frequency_eV": 3.02, "highest_plasma_frequency_eV": 4.21, "resistivity_times_mean_free_path_along_best_axis_1e-16_ohm_m2": 10.6, "resistivity_times_mean_free_path_along_worst_axis_1e-16_ohm_m2": 21.9}, "structure": {"cell": {"a": 7.171, "c": 3.865}, "sites": [["Sc", "4g", 0.1741, 0.6741, 0], ["Mg", "2b", 0, 0, 0.5], ["Ga", "4h", 0.3761, 0.8761, 0.5]], "relaxed_in": "r²SCAN", "starting_structure": "a measured one from the Crystallography Open Database"}, "ground_state": {"method": "r²SCAN", "program": "dft", "energy_above_hull_meV_per_atom": 0, "magnetic_order": "none"}, "notes_on_the_results": {"notes": ["The plasma frequency is 3.02 eV in the ab plane and 4.21 along c, with a root mean square of 3.46.", "The resistivity times λ is 21.9 × 10⁻¹⁶ Ω m² in the ab plane and 10.6 along c, with a harmonic mean of 16.1."]}, "run_times": {"this_property": ["r²SCAN single point with band energies (10 atoms, 216 k-points, bands at 54 k-points): 9 s on 4 vCPUs (AMD EPYC).", "r²SCAN single point with band energies, 6 runs (10 atoms, 216 k-points): from 5 s (bands at 120 k-points) to 27 s (bands at 320 k-points) on 16 vCPUs, summing to 97 s.", "BoltzTraP2, band interpolation and Boltzmann transport, 4 runs (10 atoms, 7 bands): from 3 s (54 irreducible k-points) to 6 s (672 irreducible k-points) on 4 vCPUs (AMD EPYC), summing to 16 s.", "Together these used 28 vCPU-minutes."]}}